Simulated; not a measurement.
{"formula": "Ge4Se9", "space_group": "Pca2_1", "property": "point defect", "of": {"defect": "N on Se's site", "site": ["Se", "4a", 0.1774, 0.5366, 0.8083]}, "method": {"name": "r²SCAN+rVV10 supercell at one k-point, searched from several starting structures in PBEsol, corrected for its size, and set against HSE06's band edges, with the energies of the states that are stable or nearly so from a larger supercell of 208 atoms", "program": "VASP 6.6.1, with our DFT code for the band edges and the permittivity, our DFT code for the search for higher spins, and pydefect 0.10.1 for the correction", "known_error": "Twenty-four acceptors' levels were 0.26 eV from measured ones on average, and mostly too deep; formation energies were 0.5 eV off for Schottky and Frenkel pairs, nearly all in halides, and a like calculation of neutral oxygen vacancies was 0.8 eV off; those tests had no larger supercell, with which 21 acceptors' error fell from 0.22 to 0.16 eV."}, "notes": ["N₂ is taken as no richer than at 1000 K and 1 bar, and all else is at 0 K.", "Only the nearest neighbours are listed, so longer bonds may be left out. An element's sites are numbered in the order in which the structure lists them.", "The remaining notes are on the crystal's structure and ground state.", "The gap in r²SCAN+rVV10 is typically 20 to 30% too narrow, by our tests."], "caution": "Some of these results are doubtful; see the notes after them.", "structure": {"cell": {"a": 17.842, "b": 7.03, "c": 12.094}, "sites": [["Ge", "4a", 0.0418, 0.1752, 0], ["Ge", "4a", 0.145, 0.6793, 0.498], ["Ge", "4a", 0.1691, 0.8101, 0.9217], ["Ge", "4a", 0.2261, 0.308, 0.934], ["Se", "4a", 0.0082, 0.329, 0.8312], ["Se", "4a", 0.0436, 0.8386, 0.9793], ["Se", "4a", 0.0525, 0.7569, 0.6317], ["Se", "4a", 0.1093, 0.8286, 0.3295], ["Se", "4a", 0.149, 0.2954, 0.0922], ["Se", "4a", 0.1466, 0.341, 0.4809], ["Se", "4a", 0.1774, 0.5366, 0.8083], ["Se", "4a", 0.2157, 0.0538, 0.8058], ["Se", "4a", 0.2432, 0.7878, 0.0811]], "relaxed_in": "r²SCAN+rVV10", "starting_structure": "a measured one from the Crystallography Open Database"}, "values": {"host_band_gap_eV": 2.27, "stable_charges": [1, -1], "further_charges_may_be_stable": true, "transition_levels": [{"charges": "+1/-1", "above_valence_band_eV": 0.62, "below_conduction_band_eV": 1.66}], "formation_energy_with_fermi_level_at_valence_band_top_eV": {"+2": 3.04, "+1": 2.67, "0": 3.41, "-1": 3.9}, "formation_energy_with_fermi_level_in_mid_gap_eV": 2.76, "growth_for_these_energies": {"favours_the_defect": "most", "chemical_potentials_from_elements_at_0_K_eV": {"N": -1.03, "Se": 0.0}, "in_equilibrium_with": ["the phases into which the crystal would decompose, in its place", "N₂ gas at 1000 K and 1 bar", "solid GeSe₂ from the Materials Project"]}}, "ground_state": {"method": "r²SCAN+rVV10", "program": "our DFT code", "energy_above_hull_meV_per_atom": 6, "magnetic_order": "none"}, "notes_on_the_results": {"notes": ["Charges from +3 to −1 were calculated, in a supercell of 104 atoms whose images lie 14.0 Å apart. There, at one mean-value k-point, away from Γ, VASP relaxed 66 defect structures with PBEsol, and then, with r²SCAN+rVV10, the best at each charge that the defect held. A relaxation stops, often at its first step in the second functional, once it is predicted to gain under 4 meV more in the first or 8 meV in the second, and that gain is counted. One that runs out of steps may have up to 50 meV left. The size correction (after Kumagai and Oba) uses a static permittivity taken as 5.4 to 10.0 by axis. In our DFT code's perturbation theory with r²SCAN a polar vibration is too near zero in frequency to fix the permittivity, and that vibration is taken as real and very soft. Each of three sites of Se had its own search through the charges. The numbers here are for the site Se7, on which the defect costs least in r²SCAN+rVV10, to within 0.05 eV, at a charge of +1. Of the nine sites that Se has, only three were calculated.", "Aligned by the mean electrostatic potential, HSE06's valence-band top lies 0.30 eV below r²SCAN+rVV10's, and its conduction-band bottom 0.29 eV above r²SCAN+rVV10's, whose gap is 1.69 eV with the supercell's settings. Unless it is said below, a deep level stays put while those edges move, so its depth changes by that edge's shift.", "With r²SCAN+rVV10, VASP also relaxed the states that are stable or nearly so in a larger supercell, of 208 atoms whose images lie 18.5 Å apart, and corrected them likewise. That changed their energies by +0.12 eV at +2, −0.05 eV at +1, −0.09 eV at 0 and −0.22 eV at −1. The results include those changes, while the structures, the relaxation that follows a capture and any other state's energy are the first cell's. Counting from the valence-band top, the first cell alone gave (+1/−1) at 0.70 eV. A still larger cell might move the formation energy by up to as much again, either way.", "The level (+1/−1) takes more than one electron at once (negative U), and there the charge 0 lies 0.12 eV higher.", "At a charge of −1, it has 2 Ge at 1.86 Å and 1 Se at 2.25 Å, where Se had 2 Ge at 2.37 Å, and lies 0.7 Å off the site, and 2 Se atoms have moved 0.7 to 0.8 Å towards the defect's site. At a charge of +1, it has 1 Se at 1.88 Å and 2 Ge at 1.92 Å, where Se had 2 Ge at 2.37 Å, and lies 0.8 Å off the site, and one Se atom has moved 1.2 Å towards the defect's site.", "At a charge of +3 it or the atoms near it can rearrange, but the best such structure that was found seems to miss being stable by 0.54 eV (which isn't settled) where it comes nearest: it has 1 Se at 1.84 Å and 2 Ge at 1.93 Å, where Se had 2 Ge at 2.37 Å, and lies 0.5 Å off the site, and one Se atom has moved 1.9 Å towards the defect's site.", "These energies put the crystal 6 meV per atom above its competing phases of other formulas, which is within the functional's error, so it is taken as level with them, which narrows the chemical potentials' range or fixes them.", "Where a closed shell's last filled and first empty orbitals lay close in energy and were at least partly localised, our DFT code relaxed it in r²SCAN+rVV10 both without spin and as a triplet, in the first supercell. For the charge of +3, where they lay 0.20 eV apart, the triplet puts a hole into the valence band, and so isn't counted as a state of the defect; its total energy is 0.05 eV higher than the closed shell's. With the true, wider gap the defect might hold such a triplet, so the spin at +3 is unsure in r²SCAN+rVV10. The spins' order may differ in the larger supercell, where they weren't compared. No state with opposed spins and no net moment was sought.", "No figures are given for its capture of an electron at a charge of 0, since the larger supercell changed the energies of the two charges, but the atoms' relaxation between them was calculated only in the smaller one.", "At a charge of +3 and +1 at least one starting structure didn't settle, or rearranged the whole cell, and is left out.", "The levels on the other sites are only for information, and are from r²SCAN+rVV10's energies in the first supercell, counted from HSE06's valence-band top. On Se5 it costs 0.01 eV more in mid-gap, and has (+1/0) at 0.47 eV; (0/−1) at 0.69 eV. On Se6 it costs 0.11 eV more in mid-gap, and has (+1/0) at 0.37 eV; (0/−1) at 0.67 eV.", "This method gives each carrier all of its band edge's move from r²SCAN to HSE06, or none of it, though a carrier may really take a part. Carriers that several atoms near the defect share, or that spread widely only in the larger supercell, are given none, which may leave the calculated state too low at a charge of +3, +2 and 0. So the energy at a charge of +3 turns on that, and isn't settled.", "These numbers aren't settled, and are only for information. With the Fermi level at the valence-band top, the formation energy came out at 3.20 eV at a charge of +3."]}, "run_times": {"this_property": ["Our DFT code, r²SCAN single point (52 atoms, 8 k-points): 72 s on 4 vCPUs (AMD EPYC).", "Our DFT code, r²SCAN single point (52 atoms, 36 k-points): 72 s on 16 vCPUs (AMD EPYC).", "Our DFT code, r²SCAN single point with band energies, 3 runs (52 atoms): from 37 s (8 k-points, bands at 4 k-points) to 88 s (8 k-points, bands at 27 k-points) on 16 vCPUs (AMD EPYC), summing to 2.9 min.", "Our DFT code, HSE06 single point (52 atoms, 4 k-points): 8.1 min on 32 vCPUs (AMD EPYC).", "Our DFT code, r²SCAN DFPT Γ-point phonons, permittivity and Born charges with their ground state (52 atoms, 12 k-points, further k-points of its own for the field's response): 16 min on 16 vCPUs (AMD EPYC).", "pydefect, finite-size charge corrections, 71 runs: 2 to 4 s each on 4 vCPUs, summing to 3.1 min.", "Our DFT code, r²SCAN+rVV10 relaxation of a supercell's atoms, to compare its spins (104 atoms, 1 k-point, 5 steps): 8.5 min on 4 vCPUs (Intel Xeon).", "Our DFT code, r²SCAN+rVV10 relaxation of a supercell's atoms, to compare its spins (104 atoms, 1 k-point, spin-polarised, 15 steps): 33 min on 16 vCPUs (Intel Xeon).", "Its runs, timed or not, include those on the perfect crystal, and any on an element, but not those behind its hull of competing phases."]}}